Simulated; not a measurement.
{"formula": "AgFeO2", "space_group": "P6_3/mmc", "property": "magnetic ground state among collinear orders", "method": {"name": "r²SCAN+U (U = 2.5 eV on Fe)", "program": "dft", "known_error": "On oxides and halides with a U in our tests, it told rightly whether a magnet has a net moment or is an antiferromagnet in 158 of 184, missed measured ordered moments by 0.3 μB on average, and gave an order to 10 of 11 that really have none. Its competing phases and elements may have used one too. Put on one zero, their energies agreed within 0.13 meV per atom in nine of ten, but about one magnetic run in fifty ended in another state."}, "notes": ["The moments are spins alone, and a site's is that within a sphere whose radius is about 0.4 of its atom's shortest bond.", "In our tests on oxides, the gap in r²SCAN with a U missed measured ones by 0.5 eV on average, and was about as often too wide as too narrow."], "caution": "Some of these results are doubtful; see the notes after them.", "structure": {"cell": {"a": 3.043, "c": 12.448}, "sites": [["Ag", "2c", "1/3", "2/3", 0.25], ["Fe", "2a", 0, 0, 0], ["O", "4f", "1/3", "2/3", 0.0823]], "relaxed_in": "r²SCAN+U (U = 2.5 eV on Fe)", "starting_structure": "a calculated one from the Materials Project"}, "values": {"magnetic_order": "antiferromagnetic", "kind_of_order_is_decided_in_this_method": true, "net_moment_μB_per_formula_unit": 0.0, "site_moments_μB": {"Fe": [4.01, -4.01], "O": [0.27, -0.27, 0.09, -0.09]}, "list_of_orders": [{"order": "the ground state's order (spins opposed in 1/3 of the Fe–Fe pairs at 3.04 Å and all at 6.23 Å)", "energy_meV_per_magnetic_atom": -11.7}, {"order": "spins opposed in 1/3 of the Fe–Fe pairs at 3.04 Å and half at 6.23 Å", "energy_meV_per_magnetic_atom": -10.9}, {"order": "spins opposed in none of the Fe–Fe pairs at 3.04 Å and all at 6.23 Å", "energy_meV_per_magnetic_atom": -5.5}, {"order": "spins opposed in 2/3 of the Fe–Fe pairs at 3.04 Å and none at 6.23 Å", "energy_meV_per_magnetic_atom": -5.2}, {"order": "parallel spins", "energy_meV_per_magnetic_atom": 0}]}, "measured": ["The measured magnetic order is antiferromagnetic, in a spiral with cycloid and proper screw components, at 5.5 K, by neutron diffraction, on a powder (Terada et al., arXiv:1903.01307, 2019).", "A real order can be non-collinear, or repeat over a longer distance than any of the few arrangements that are calculated."], "ground_state": {"method": "r²SCAN+U", "program": "dft", "energy_above_hull_meV_per_atom": 0}, "notes_on_the_results": {"notes": ["By their coarse meshes of k-points, the list's energies can be several meV off.", "Spins are opposed in 1/3 of the Fe–Fe pairs at 3.04 Å.", "This is the lowest state found from ten collinear starts. The list's distances and energies, per Fe, are from rougher runs with fewer k-points, on the structure relaxed from parallel spins. With the two compared states relaxed and with the full k-points, this state lies 12.6 meV per Fe below parallel spins. The list leaves out further states, from −2.7 up.", "In its magnetic order, a distortion strains the crystal by up to 0.2%, which is averaged out in the structure that is given."]}}